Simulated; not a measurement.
{"formula": "La2Mg16Al", "space_group": "R3m", "property": "relaxed structure and formation energy", "method": {"name": "r²SCAN", "program": "dft", "known_error": "On alloys and other crystals with few anions or none in our tests, it missed measured formation enthalpies by 0.05 eV per atom and volumes by 1.5% on average. Its competing phases and elements may have used any of our builds. Put on one zero, their energies agreed within 0.13 meV per atom in nine of ten, but about one magnetic run in fifty ended in another state."}, "notes": ["A learned potential took the relaxation's first steps, and DFT finished it. No distortion of lower symmetry was looked for, except any that an order of spins or orbitals brings, so the crystal may be unstable against one.", "The hull is built from a list of measured and predicted phases of these elements, in the same method. Most of those were relaxed by a learned potential and then loosely by DFT, which in a few left the potential's cell as it was.", "The states at the Fermi level are averaged over about 0.1 eV.", "A label such as La1 counts that element's sites, in the structure's order.", "The formation energy is relative to double hcp La, hcp Mg and fcc Al.", "Our list of phases has no other structure of this formula, so none was compared."], "structure": {"cell": {"a": 10.263, "c": 15.171}, "sites": [["La", "3a", 0, 0, 0], ["La", "3a", 0, 0, 0.346], ["Mg", "3a", 0, 0, 0.5845], ["Mg", "9b", 0.1642, 0.8358, 0.161], ["Mg", "9b", 0.1678, 0.8322, 0.5077], ["Mg", "9b", 0.1684, 0.8316, 0.8545], ["Mg", "18c", 0.0351, 0.3684, 0.3413], ["Al", "3a", 0, 0, 0.7769]], "relaxed_in": "r²SCAN", "before_relaxation": {"source": "a calculated one from the Alexandria database", "space_group": "R3m", "cell": {"a": 10.284, "c": 15.19}, "sites": [["La", "3a", 0, 0, 0], ["La", "3a", 0, 0, 0.3472], ["Mg", "3a", 0, 0, 0.5851], ["Mg", "9b", 0.1631, 0.8369, 0.1612], ["Mg", "9b", 0.1675, 0.8325, 0.5084], ["Mg", "9b", 0.169, 0.831, 0.8559], ["Mg", "18c", 0.0342, 0.3675, 0.3421], ["Al", "3a", 0, 0, 0.7782]]}}, "values": {"formation_energy_eV_per_atom": -0.094, "energy_above_hull_meV_per_atom": 19, "cohesive_energy_eV_per_atom": 2.14, "band_gap_eV": 0.0, "states_at_fermi_level_per_eV_per_atom": 0.29, "unenhanced_sommerfeld_coefficient_mJ_per_K2_per_mol_of_atoms": 0.69, "density_g_per_cm3": 2.5, "volume_Å3_per_atom": 24.28, "magnetic_order": "none", "dimensions_of_bonding": 3, "is_polar": true, "nearest_neighbours_Å": {"Mg–Al": 2.92, "Mg–Mg": 2.95, "La–Al": 3.38, "La–Mg": 3.62}, "neighbours": {"La1": "1 Al at 3.38 Å and 18 Mg at 3.62 to 4.09 Å", "La2": "19 Mg at 3.62 to 4.05 Å", "Mg1": "1 Al at 2.92 Å, 12 Mg (3 at 3.20, 3 at 3.30 and 6 at 3.35 Å) and 1 La at 3.62 Å", "Mg2": "9 Mg at 2.95 to 3.30 Å and 3 La (1 at 3.76, 1 at 3.81 and 1 at 4.05 Å)", "Mg3": "9 Mg at 2.97 to 3.20 Å, 1 Al at 3.10 Å and 2 La at 3.80 and 3.86 Å [icosahedron]", "Mg4": "8 Mg at 2.95 to 3.15 Å, 1 Al at 3.22 Å and 3 La (1 at 3.72, 1 at 3.79 and 1 at 4.09 Å)", "Mg5": "9 Mg at 2.97 to 3.35 Å, 1 Al at 3.43 Å and 2 La at 3.62 Å", "Al": "13 Mg at 2.92 to 3.43 Å and 1 La at 3.38 Å"}, "lowest_mixture_of_other_formulas": [{"formula": "LaMg12", "space_group": "I4/mmm", "share_of_atoms": 0.635, "formation_energy_eV_per_atom": -0.069, "structure_is_from": "the Materials Project"}, {"formula": "La2Mg17", "space_group": "P6_3/mmc", "share_of_atoms": 0.286, "formation_energy_eV_per_atom": -0.093, "structure_is_from": "the Materials Project"}, {"formula": "LaAl2", "space_group": "Fd-3m", "share_of_atoms": 0.079, "formation_energy_eV_per_atom": -0.541, "structure_is_from": "the Materials Project"}], "energy_above_that_mixture_meV_per_atom": 19}, "notes_on_the_results": {"notes": ["The relaxed crystal is itself among the listed phases, one from Alexandria.", "No lower state came from starting with parallel or opposed spins."]}, "run_times": {"relaxation_and_ground_state": ["The learned potential PET-MAD, first guess at the structure, which DFT may not use (19 atoms): 14 s on 4 vCPUs (AMD EPYC).", "r²SCAN single point, 4 runs (19 atoms): from 16 s (80 k-points, light settings) to 23 s (3×3×3 k-mesh, spin-polarised) on 4 vCPUs (AMD EPYC), summing to 79 s.", "r²SCAN single point, 7 runs: from 10 s (19 atoms, 80 k-points, spin-polarised, light settings) to 47 s (38 atoms, 64 k-points, spin-polarised, light settings) on 16 vCPUs (AMD EPYC), summing to 2.5 min.", "r²SCAN relaxation (19 atoms, 108 k-points, 4 steps): 13 s on 16 vCPUs (AMD EPYC).", "r²SCAN single point with band energies (19 atoms, 108 k-points, bands at 69 k-points): 21 s on 16 vCPUs (AMD EPYC).", "Together these used 56 vCPU-minutes."]}}